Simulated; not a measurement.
{"formula": "YNb2Ge2", "space_group": "I4/mmm", "property": "orbital make-up of the electronic states", "method": {"name": "r²SCAN, with Löwdin's projections of the states", "program": "our DFT code", "known_error": "In our tests on 61 crystals, our DFT code and VASP agreed within 0.05 eV on a centre and 1 point on a share nine times in ten, but another choice of orbitals often changes a share by 10 to 60% of itself, and typically moves a centre by 0.1 eV, or by 0.3 for an early metal's d and 0.7 for a metal's p."}, "notes": ["Our DFT code projects the states on free atoms' orbitals, made orthogonal by Löwdin's method, and our own script averages over energy, so counts and shares are approximate.", "A shell's centre is the mean energy of the middle 80% of its filled states, over all its element's atoms, and its marks are the means around their 10% and 90% points. Its count includes its share of the bonds, so a formally empty shell has one too.", "Energies are from the Fermi level, and states are counted down to −17 eV. A shell may have gaps between its marks, so its centre is a mean and needn't be a level. Weight in a distant band can pull a mark far out, and the centre too.", "Densities of states are of both spins, and are converged to about 5%, except beside narrow peaks and in dips. Those at the Fermi level are averaged over about 0.1 eV, so beside a steep edge they take in its tail.", "The rest of the states lies in shells that aren't named, such as most elements' outer s, or in no orbital, as between the atoms. Most metals' empty p shells aren't projected on, so their neighbours' counts and shares take in part of that weight.", "The d shell of Y is wide enough to take in part of the neighbours' states, so its weight in the filled states and at the Fermi level can be too high."], "values": {"filled_shells": {"Y 4d": {"electrons_per_atom": 2.0, "centre_eV": -2.62, "lower_mark_eV": -7.8, "upper_mark_eV": -0.8}, "Nb 4d": {"electrons_per_atom": 4.3, "centre_eV": -2.11, "lower_mark_eV": -5.0, "upper_mark_eV": -0.7}, "Ge 4s": {"electrons_per_atom": 1.2, "centre_eV": -9.37, "lower_mark_eV": -10.8, "upper_mark_eV": -6.5}, "Ge 4p": {"electrons_per_atom": 3.0, "centre_eV": -3.24, "lower_mark_eV": -5.7, "upper_mark_eV": -1.3}}, "states_at_the_fermi_level_per_eV_per_atom": 0.31, "mean_states_per_eV_per_atom_in_ranges_from_the_fermi_level": {"−1.5 to 0 eV": 0.61, "−0.3 to 0 eV": 0.23, "0 to 0.3 eV": 0.32, "0 to 1.5 eV": 0.51}, "shares_at_the_fermi_level_percent": {"Nb 4d": 54, "Y 4d": 34, "Ge 4p": 7, "the rest": 5}, "states_at_the_fermi_level_per_eV_per_atom_of_its_element": {"Y 4d": 0.53, "Nb 4d": 0.42, "Ge 4s": 0.003, "Ge 4p": 0.056}}, "structure": {"cell": {"a": 4.039, "c": 11.989}, "sites": [["Y", "2a", 0, 0, 0], ["Nb", "4d", 0, 0.5, 0.25], ["Ge", "4e", 0, 0, 0.3971]], "relaxed_in": "r²SCAN", "starting_structure": "a calculated one from the Open Quantum Materials Database"}, "ground_state": {"method": "r²SCAN", "program": "our DFT code", "energy_above_hull_meV_per_atom": 57, "magnetic_order": "none"}, "notes_on_the_results": {"notes": ["Within 1.5 eV of the Fermi level the density of states, per eV and atom and averaged over about 0.1 eV, is highest (1.11) at −0.95 eV. Within 1.5 eV of the Fermi level it is lowest (0.19) at −0.25 eV."]}, "run_times": {"this_property": ["Our DFT code, r²SCAN single point with density of states (5 atoms, 9×9×9 k-mesh, 17×17×17 k-mesh for the density of states): 35 s on 4 vCPUs (AMD EPYC)."]}}